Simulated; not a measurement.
{"formula": "YIn3S6", "space_group": "P2_1/m", "property": "point defect", "of": {"defect": "F on S's site", "site": ["S", "2e", 0.9631, 0.25, 0.101]}, "method": {"name": "r²SCAN supercell at one k-point, searched from several starting structures in PBEsol, corrected for its size, and set against HSE06's band edges", "program": "VASP 6.6.1, with our DFT code for the band edges and the permittivity, and pydefect 0.10.1 for the correction"}, "notes": ["Only the nearest neighbours are listed, so longer bonds may be left out.", "The remaining notes are on the crystal's structure and ground state.", "The gap in r²SCAN is typically 20 to 30% too narrow, by our tests."], "caution": "Some of these results are doubtful; see the notes after them.", "structure": {"cell": {"a": 10.85, "b": 3.852, "c": 11.221, "beta": 111.95}, "sites": [["Y", "2e", 0.2019, 0.25, 0.051], ["In", "2e", 0.334, 0.25, 0.4387], ["In", "2e", 0.5962, 0.25, 0.1692], ["In", "2e", 0.9824, 0.25, 0.7048], ["S", "2e", 0.1049, 0.25, 0.4515], ["S", "2e", 0.2396, 0.25, 0.7976], ["S", "2e", 0.5616, 0.25, 0.3961], ["S", "2e", 0.5895, 0.25, 0.9283], ["S", "2e", 0.7606, 0.25, 0.7449], ["S", "2e", 0.9631, 0.25, 0.101]], "relaxed_in": "r²SCAN", "starting_structure": "a calculated one from the Alexandria database"}, "values": {"host_band_gap_eV": 1.98, "stable_charges": [1, 0], "further_charges_may_be_stable": true, "transition_levels": [{"charges": "+1/0", "above_valence_band_eV": 1.97, "below_conduction_band_eV": 0.01, "kind": "shallow donor"}], "formation_energy_with_fermi_level_at_valence_band_top_eV": {"+1": -1.04, "0": 0.92}, "formation_energy_with_fermi_level_in_mid_gap_eV": -0.06, "growth_for_these_energies": {"favours_the_defect": "most", "chemical_potentials_from_elements_at_0_K_eV": {"F": -4.54, "S": -1.03}, "in_equilibrium_with": ["the phases into which the crystal would decompose, in its place", "solid In₂S₃ from the Materials Project", "solid Y₂S₃ (structure by analogy)", "solid InS from the Materials Project", "solid YSF from the Materials Project"]}}, "ground_state": {"method": "r²SCAN", "program": "our DFT code", "energy_above_hull_meV_per_atom": 34, "magnetic_order": "none"}, "notes_on_the_results": {"notes": ["Charges from +1 to −1 were calculated, in a supercell of 60 atoms whose images lie 10.8 Å apart. There, at one mean-value k-point, away from Γ, VASP relaxed twelve defect structures with PBEsol, and then, with r²SCAN, the best at each charge that the defect held. A relaxation stops, often at its first step in the second functional, once it is predicted to gain under 4 meV more in the first or 8 meV in the second, and that gain is counted. One that runs out of steps may have up to 50 meV left. The size correction (after Kumagai and Oba) uses a static permittivity of 17 to 22 by axis. Of three sites it is on the one that is lowest at a charge of +1, by 0.62 and 0.67 eV in PBEsol. Its other charges were started only there, and on another site its levels may differ. Of the six sites that S has, only three were calculated.", "Aligned by the mean electrostatic potential, HSE06's valence-band top lies 0.37 eV below r²SCAN's, and its conduction-band bottom 0.03 eV above r²SCAN's, whose gap is 1.57 eV with the supercell's settings. Unless it is said below, a deep level stays put while those edges move, so its depth changes by that edge's shift.", "The level (+1/0) is shallow: no deeper state of its electron was found by a search that began in PBEsol, and a hydrogen-like model with a calculated band mass of 0.23 free-electron masses binds it by under 0.01 eV.", "At a charge of +1, it has 2 Y at 2.23 Å and 2 S at 3.18 Å, where S had 3 Y at 2.75 to 2.85 Å, 2 In at 2.80 Å and 2 S at 3.29 Å (of which 1 Y is now 3.45 Å away and 2 In are now 3.41 Å away), and lies 0.7 Å off the site.", "These energies put the crystal 34 meV per atom above its competing phases of other formulas, so it is taken as level with them, which narrows the chemical potentials' range or fixes them.", "At a charge of −1 the extra electrons spread widely from each of the search's usual starting structures that settled in PBEsol, whose conduction band lies too low. So four distorted starting structures were relaxed again at a k-point where that band lies 0.31 eV higher. None gave a settled structure with those electrons localised in the gap. A DX centre isn't ruled out.", "F₂ is taken as no richer than at 1000 K and 1 bar, and all else is at 0 K. With the Fermi level less than 1.04 eV above the valence-band top its energy is below zero, so it would form until it had pushed the Fermi level back."], "on_the_method": {"known_error": "Twenty donors' levels were 0.15 eV from measured ones on average, but the seven deeper than 0.1 eV were 0.4 off and the worst 1.4; formation energies were 0.5 eV off for Schottky and Frenkel pairs, nearly all in halides, and a like calculation of neutral oxygen vacancies was 0.8 eV off."}}, "run_times": {"this_property": ["Our DFT code, r²SCAN single point (20 atoms, 24 k-points): 14 s on 4 vCPUs (Intel Xeon 6975P-C).", "Our DFT code, HSE06 single point with band energies (20 atoms, 30 k-points, bands at 3 k-points): 3.9 min on 16 vCPUs (AMD EPYC).", "Our DFT code, r²SCAN single point with band energies (20 atoms, 48 k-points, bands at 4 k-points): 21 s on 4 vCPUs (Intel Xeon).", "Our DFT code, r²SCAN DFPT Γ-point phonons, permittivity and Born charges with their ground state (20 atoms, 40 k-points, further k-points of its own for the field's response): 5.2 min on 4 vCPUs (AMD EPYC).", "pydefect, finite-size charge corrections, 11 runs: 2 s each on 4 vCPUs (Intel Xeon), summing to 22 s.", "Its runs, timed or not, include those on the perfect crystal, and any on an element, but not those behind its hull of competing phases."]}}